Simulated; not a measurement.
{"formula": "SrLaBi", "space_group": "P4/nmm", "property": "a calculation that gave no result", "of": {"calculation": "magnetocrystalline anisotropy", "settings": {"functional": "r2SCAN", "self-consistent": false}}, "method": {"name": "magnetocrystalline anisotropy, for the crystal as relaxed in r²SCAN+rVV10", "program": "dft"}, "caution": "The crystal's structure or ground state is in some doubt; see the notes after the results.", "structure": {"origin_choice": 2, "cell": {"a": 4.825, "c": 9.298}, "sites": [["Sr", "2c", 0.25, 0.25, 0.3539], ["La", "2a", 0.75, 0.25, 0], ["Bi", "2c", 0.25, 0.25, 0.7266]], "relaxed_in": "r²SCAN+rVV10", "starting_structure": "a calculated one from the Alexandria database"}, "ground_state": {"method": "r²SCAN+rVV10", "program": "dft", "energy_above_hull_meV_per_atom": 35, "magnetic_order": "ferromagnetic", "kind_of_order_is_decided_in_this_method": false}, "notes_on_the_results": {"notes": ["The anisotropy is not settled, since the spins' response to spin–orbit coupling could not be solved.", "The remaining notes are on the crystal's structure and ground state.", "The magnetic order is undecided, since a rougher run with opposed spins, which are slight within the atomic spheres, ended near or below parallel spins and wasn't followed up. DFT often gives a metal weak moments that the real one lacks, so this one's may not be real."]}, "run_times": {"this_calculation": ["r²SCAN single point with force-theorem magnetic anisotropy, stopped by an error (6 atoms, 216 k-points, spin-polarised): 69 s on 16 vCPUs (Intel Xeon)."]}}